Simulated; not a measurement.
{"formula": "Rb3ScNp2S6", "space_group": "C2/m", "property": "band gap", "method": {"name": "HSE06, without phonons or spin–orbit coupling", "program": "dft", "known_error": "We have no test on such magnets, and in our tests on four magnetic dioxides of actinides HSE06 missed the measured gap by 0.3 eV on average."}, "notes": ["The least direct gap is taken within one spin.", "HSE06 with spin–orbit coupling isn't set up here for magnets.", "Spin–orbit coupling, which is left out, splits a partly filled f shell, and may change this gap markedly.", "Coordinates of k are in the reciprocal axes of the conventional cell.", "The remaining notes are on the crystal's structure and ground state.", "A partly filled 5f shell has several states in r²SCAN, and a calculation can end in one that is up to 0.1 eV per atom above the lowest, with another gap and another ranking of the magnetic orders.", "The ground state's moments on neptunium are the spins alone, without the orbital moments that spin–orbit coupling brings. The real moments on neptunium, and their order, may be quite different, or they may vanish.", "r²SCAN puts the filled 5f levels of neptunium too high and the empty ones too low, so the real gap may be much wider than r²SCAN's.", "The ground state's two gaps alone don't show whether spin–orbit coupling has inverted the bands.", "r²SCAN+rVV10 can choose the wrong magnetic order, or give one to a crystal that really has none."], "caution": "Some of these results are doubtful; see the notes after them.", "structure": {"cell": {"a": 7.033, "b": 12.181, "c": 7.936, "beta": 107.21}, "sites": [["Rb", "2a", 0, 0, 0], ["Rb", "4g", 0, 0.3308, 0], ["Sc", "2d", 0, 0.5, 0.5], ["Np", "4h", 0, 0.1664, 0.5], ["S", "4i", 0.2492, 0, 0.6928], ["S", "8j", 0.2215, 0.3424, 0.6917]], "relaxed_in": "r²SCAN+rVV10", "starting_structure": "a calculated one from the Alexandria database"}, "values": {"band_gap_eV": 1.36, "gap_type": "indirect", "valence_top_at": "Γ", "conduction_bottom_at": "zone-boundary point k = (0, 1, 0)", "least_direct_gap_eV": 1.66, "least_direct_gap_at": "zone-boundary point k = (0, 1, 0)", "band_gap_with_spin_orbit_eV": null}, "ground_state": {"method": "r²SCAN+rVV10", "program": "dft", "energy_above_hull_meV_per_atom": 12, "band_gap_eV": 0.5, "band_gap_with_spin_orbit_eV": 0.3, "magnetic_order": "ferromagnetic", "kind_of_order_is_decided_in_this_method": false}, "notes_on_the_results": {"notes": ["Both edges belong to the majority spin.", "HSE06's state is the lower of two that were found with the d or f orbitals filled differently, by 13 meV per atom.", "The remaining notes are on the crystal's structure and ground state.", "The magnetic order is undecided, since the lowest states are too close to rank with confidence.", "The gap depends on the order: in r²SCAN+rVV10 and on the same k-points, another state, with opposed spins and no net moment, has a gap that is 0.12 eV wider.", "A run with spin–orbit coupling can settle in several states, so it was started both afresh and from the saved density of a run without the coupling. The start from the density gives the values with the coupling, since it ended 161 meV per Np atom below the fresh start, which had no gap, or one under 0.05 eV. These starts can't rule out a still lower state. Each run that read the density was on the DFT code, and its time includes a repeat of the run that saved it."]}, "run_times": {"this_property": ["HSE06 single point with band energies, 2 runs (12 atoms, 3×3×3 k-mesh, bands at 6 k-points, spin-polarised): 4.9 to 7.4 min each on 16 vCPUs (Intel Xeon).", "PBEsol+U single point, 2 runs (12 atoms, 8 k-points, spin-polarised): 24 s to 2.2 min each on 4 vCPUs (Intel Xeon).", "PBEsol+U search for the lowest filling of the orbitals (12 atoms, 8 k-points, spin-polarised, light settings): 63 s on 4 vCPUs (Intel Xeon).", "Together these used 3.5 vCPU-hours."]}}